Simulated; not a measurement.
{"series": "Guests put into the same voids of amorphous TaC, in which only the guest changes", "guest": "K", "host": "amorphous TaC", "what": "One extra K atom, put in turn into each cell's roomiest void and the roomiest that lies 4.5 Å or more from that, and the lowest way that was found out of the place in which it comes to rest. That can be the site of a host atom, which it has pushed away. These are single hops, often uphill or with neighbours moving too, and not a path across the film.", "method": "Plane-wave PAW DFT in our DFT code, in neutral cells at the host's own lattice, with a Gaussian smearing of 0.1 eV and no vibrational terms. r²SCAN relaxed the atoms to about 0.025 eV/Å, and ran climbing-image elastic bands to 0.06, at the one k-point (¼, ¼, ¼) and without the program's default test that a top has only one unstable direction. Its energies are single points with a search for lower electronic states, on a shifted 2×2×2 mesh, with a smooth cutoff centred on 510 eV, and are extrapolated to no smearing. PBEsol and RPBE have the same structures, scaled to the host's volume in that functional, with no relaxation or search of their own, so a very low barrier can come out negative. They start from r²SCAN's state, or for a foreign guest from V to Ni afresh, with a moment on it.", "search": "The learned potential PET-MAD-S 1.6 let the guest fall, up to six times, to any lower state that it found within 2 Å or behind a barrier under 0.3 eV. It then pulled it in up to 16 directions until it rested in a well 2 Å or more away, and relaxed up to six of those paths. r²SCAN ran up to four of the lowest. From r²SCAN's start, another learned potential then made bands to up to 32 points around the guest, and r²SCAN ran up to three of the lowest. Where r²SCAN met a lower start, both searches proposed again from there, for up to six rounds in all. r²SCAN's lowest band from the last start that moves the guest 1.8 Å or more is given, with any that ends in a well preferred.", "definitions": "The solution energy is the cell's with the guest, less the host's and that of an atom of the guest's element. Where the host relaxed to a lower state once the guest was taken out, that state is the reference (host_settled_by_eV). The barrier is the path's top over its start, and the top over the element is the sum of those two. Any settling of the glass along the path counts in its top and end. Where the guest's resting place includes the chief moves of a still lower state, which the same cell reached once a guest was taken out in another run, that one is the reference (host_settled_in_another_run_by_eV). An element's reference is its crystal, relaxed in each functional: body-centred cubic K. A rate is (kT/h) exp(−barrier/kT), with that prefactor assumed, for a guest that is already at the start. It ignores the hop back, and so is no rate of diffusion. Neighbours lie within 0.45 Å of the sum of the two covalent radii. Charges and volumes are Bader's, and are null where the program warned of unstable basins at or beside the guest, and for Be, whose charges proved erratic. Moments are Hirshfeld's, and in a host that is otherwise no magnet a small one on the cell alone may be an artefact. atoms_near lists those within 3.6 Å of the guest, by their x, y and z from it in Å. band is at the one k-point, and gives each image's distance of the guest from its start in Å, and its energy in eV. Of the other bands, an unfinished one was usually stopped as too high, so its top is no saddle, and one to no well ends under 0.05 eV below its top. band's_warnings are the program's own codes. estimated_change_at_a_relaxed_volume_eV comes from the pressures and the bulk modulus, and isn't included in any value.", "lab_check": "This missed its check. It rests on three loose measurements of Cu's activation energy, with a mark of 25% on average. The last probably includes the energy of solution, and our mean top over the element is 58% under it. We found no value that we could use for amorphous Ta–N, Ta–Si–N, Ti–Si–N, W–N or a carbide. In 32 scored cases in metallic glasses the same barrier was on average 53% off, and too low in all. So these single hops' barriers and rates shouldn't be taken for those of long-range diffusion. No solution energy was checked.", "known_errors": "Sites differ, so in nitrides and carbides a case's mean solution energy has a standard error of about 0.24 eV (34% of its typical size), and its mean barrier one of 0.23 eV (18%). In other hosts those are 0.16 eV (26%) and 0.18 eV (16%). A missed path leaves a barrier too high, and a missed site leaves a solution energy too high and usually its barrier too low. A settling of the glass that no run exposed counts as binding, and leaves a solution energy too low. The later rounds of the search lowered the first round's top by over 0.1 eV in 161 of 791 voids. In 5% of hops the motion across the top is chiefly the host's, so the barrier of the guest's own step may differ. In 15 cases, a search twice as hard from another seed moved 90 solution energies by a mean of 0.24 eV (31% of their mean size): 22 down and 14 up by over 0.1 eV, and at worst by 2.0. It moved 88 barriers by a mean of 0.29 eV (22% of their mean size): 22 down and 24 up by over 0.1 eV, and at worst by 2.5. It moved those 15 cases' mean barriers by a mean of 0.16 eV (12% of their mean size). Going from the one k-point to the mesh moved 1309 barriers of voids and vacancies by a mean of 0.05 eV (5% of their mean size), and a 3×3×3 mesh then moved 16 voids' barriers by a mean of 0.02 eV (1% of their mean size). VASP's r²SCAN, on the same structures, differed from 23 barriers by a mean of 0.005 eV (0.5% of their mean size). The test of a top's order left 13 voids' barriers unchanged, 12 of them in metallic glasses. Three more, in trial cells of nitrides, gave no comparison, as the repeat found a lower start. No larger cell was tried.", "the_host": {"cells": "3 periodic cells with no surface, chosen from four or five for a low energy and no strong Bragg peak, though so small a cell can be partly ordered or demixed. Learned potentials quenched them from the melt (NEP89, under 1 GPa, at about 800 K/ps; PET-MAD-S 1.6 at about 400 K/ps). The learned PET-MAD-S 1.6 annealed each briefly and kept whichever of 440 or more local disturbances, swaps of unlike atoms among them, lowered it, and r²SCAN relaxed it to about zero stress. Such a glass can still settle further, and a deposited film can be more porous, less pure or crystalline.", "atoms_in_a_cell": {"C": 56, "Ta": 56}, "in_r²SCAN_without_spin": {"density_g_cm3": 13.17, "one_cell's_rough_bulk_modulus_GPa": 240, "states_at_the_Fermi_level_per_eV_and_atom": 0.29, "mean_Bader_charges_e": {"C": -1.66, "Ta": 1.66}}}, "over_the_voids": {"solution_energy_eV": {"count": 6, "mean": {"r²SCAN": 2.39, "PBEsol": 2.09, "RPBE": 2.68}, "r²SCAN's_range": [0.7, 4.17], "r²SCAN's_standard_error": 0.48, "methods'_agreement_beyond_0.05_eV": {"on_each_member's_sign": {"agree": 6, "disagree": 0}, "on_each_pair's_order": {"agree": 15, "disagree": 0}}}, "barrier_eV": {"count": 5, "mean": {"r²SCAN": 2.31, "PBEsol": 2.4, "RPBE": 2.17}, "r²SCAN's_range": [1.76, 3.54], "r²SCAN's_standard_error": 0.33, "methods'_agreement_beyond_0.05_eV": {"on_each_member's_sign": {"agree": 5, "disagree": 0}, "on_each_pair's_order": {"agree": 9, "disagree": 1}}}, "top_over_the_element_eV": {"count": 5, "mean": {"r²SCAN": 4.57, "PBEsol": 4.39, "RPBE": 4.76}, "r²SCAN's_range": [3.18, 6.01], "r²SCAN's_standard_error": 0.48, "methods'_agreement_beyond_0.05_eV": {"on_each_member's_sign": {"agree": 5, "disagree": 0}, "on_each_pair's_order": {"agree": 10, "disagree": 0}}}}, "voids": [{"cell": 1, "solution_energy_eV": {"PBEsol": 1.39}, "barrier_eV": {"r²SCAN": 3.54, "PBEsol": 3.5, "RPBE": 3.45}, "top_over_the_element_eV": {"r²SCAN": 5.23, "PBEsol": 4.88, "RPBE": 5.41}, "end_over_start_eV": {"r²SCAN": 3.35, "PBEsol": 3.35, "RPBE": 3.32}, "log10_of_the_hop's_rate_per_s": {"100 °C": {"r²SCAN": -34.9, "PBEsol": -34.3, "RPBE": -33.7, "spread": 1.2}, "400 °C": {"r²SCAN": -13.3, "PBEsol": -13.0, "RPBE": -12.7, "spread": 0.6}}, "host_settled_in_another_run_by_eV": {"r²SCAN": 1.29}, "in_r²SCAN": {"start's_distance_from_the_void_Å": 1.2, "at_the_start": {"neighbours": {"C": {"count": 5, "shortest_Å": 2.52, "mean_Å": 2.82}, "Ta": {"count": 12, "shortest_Å": 2.89, "mean_Å": 3.43}}, "charge_e": 0.64, "volume_Å³": 15.2, "moment_μB": 0.0}, "host_atoms_displaced_over_1_Å_at_the_start": {"C": 3, "Ta": 1}, "rise_in_the_cell's_pressure_on_insertion_GPa": 2.37, "estimated_change_at_a_relaxed_volume_eV": {"solution_energy": -0.18, "barrier": -0.17}, "at_the_top": {"neighbours": {"C": {"count": 5, "shortest_Å": 2.51, "mean_Å": 2.62}, "Ta": {"count": 11, "shortest_Å": 2.71, "mean_Å": 3.36}}, "charge_e": 0.57, "volume_Å³": 14.3, "moment_μB": 0.0, "atoms_near": "C 0.65 -2.17 1.09; C 2.43 0.56 0.72; C -1.88 -0.96 -1.52; C 0.22 2.56 0.52; Ta -1.29 -2.37 0.27; C 0.00 1.61 -2.24; Ta 1.05 1.41 2.14; Ta -2.04 1.60 -1.23; Ta 1.99 2.03 -0.74; Ta -0.31 -0.30 -3.02; Ta 2.40 -1.19 1.87"}, "moving_most_across_the_top": "the guest", "at_the_end": {"neighbours": {"C": {"count": 6, "shortest_Å": 2.72, "mean_Å": 2.88}, "Ta": {"count": 10, "shortest_Å": 2.64, "mean_Å": 3.31}}, "charge_e": 0.59, "volume_Å³": 14.5, "moment_μB": 0.0}, "jump_Å": 3.79, "neighbours_left_behind": 13, "other_atoms_that_moved_over_1_Å": ["C 1.7", "C 1.4", "Ta 1.1"], "band": [[0.0, 0.0], [0.1, 0.27], [0.1, 0.3], [0.1, 0.03], [0.2, 1.11], [0.1, 0.65], [0.2, 0.88], [1.2, 1.59], [2.1, 2.76], [3.0, 3.53], [3.8, 3.32]], "moved_with_spin": false, "rise_in_the_cell's_pressure_from_start_to_top_GPa": 1.23}}, {"cell": 1, "doubts": ["Some of these results are doubtful; see the notes after them."], "solution_energy_eV": {"PBEsol": 1.89, "RPBE": 2.61}, "barrier_eV": {"PBEsol": 2.07, "RPBE": 1.68}, "top_over_the_element_eV": {"PBEsol": 3.96, "RPBE": 4.29}, "end_over_start_eV": {"PBEsol": 1.63, "RPBE": 1.01}, "log10_of_the_hop's_rate_per_s": {"100 °C": {"r²SCAN": -13.5, "PBEsol": -15.1, "RPBE": -9.8, "spread": 5.3}, "400 °C": {"r²SCAN": -1.5, "PBEsol": -2.4, "RPBE": 0.6, "spread": 3.0}}, "host_settled_by_eV": {"r²SCAN": 1.1}, "in_r²SCAN": {"start's_distance_from_the_void_Å": 0.3, "at_the_start": {"neighbours": {"C": {"count": 8, "shortest_Å": 2.58, "mean_Å": 2.89}, "Ta": {"count": 12, "shortest_Å": 2.72, "mean_Å": 3.33}}, "charge_e": 0.59, "volume_Å³": 13.7, "moment_μB": 0.0}, "host_atoms_displaced_over_1_Å_at_the_start": {"C": 2, "Ta": 1}, "rise_in_the_cell's_pressure_on_insertion_GPa": 1.86, "estimated_change_at_a_relaxed_volume_eV": {"solution_energy": 0.0, "barrier": -0.07}, "at_the_top": {"neighbours": {"C": {"count": 6, "shortest_Å": 2.62, "mean_Å": 2.83}, "Ta": {"count": 11, "shortest_Å": 2.84, "mean_Å": 3.29}}, "charge_e": 0.61, "volume_Å³": 14.2, "moment_μB": 0.0, "atoms_near": "C 2.26 -0.14 -1.33; C 0.97 2.02 1.43; C 0.28 -2.51 -0.90; C 0.12 -1.97 1.91; Ta 2.48 1.38 0.08; Ta -2.79 0.19 0.53; Ta -0.88 -1.57 -2.48; C -2.16 2.21 -0.19; C -2.53 -1.70 -0.88; Ta 1.55 0.41 2.76; Ta -1.44 -2.81 0.62; Ta 1.32 0.99 -2.89; Ta -1.27 -0.78 2.98; Ta -1.75 1.72 -2.32; C 1.42 2.70 -1.48; C 3.14 -0.16 1.53; Ta -0.76 2.10 2.71"}, "moving_most_across_the_top": "C, 2.7 Å from the guest", "at_the_end": {"neighbours": {"C": {"count": 8, "shortest_Å": 2.54, "mean_Å": 2.84}, "Ta": {"count": 11, "shortest_Å": 2.96, "mean_Å": 3.31}}, "charge_e": 0.63, "volume_Å³": 14.2, "moment_μB": 0.0}, "jump_Å": 3.93, "neighbours_left_behind": 15, "other_atoms_that_moved_over_1_Å": ["C 2.3", "C 2.1", "C 2.1", "Ta 1.8", "C 1.3", "C 1.1", "Ta 1.0"], "band": [[0.0, 0.0], [0.3, 1.36], [0.6, 1.9], [1.0, 1.25], [1.5, 0.63], [1.4, 0.22], [1.2, 0.32], [1.2, 1.0], [1.6, 0.33], [2.7, 1.52], [3.9, 1.39]], "band's_warnings": ["neb_end_point"], "other_bands'_tops_eV": ["2.97 (unfinished)"], "moved_with_spin": false, "rise_in_the_cell's_pressure_from_start_to_top_GPa": 1.25}, "notes_on_the_results": {"doubts": ["The host settled by 1.1 eV around this guest, so its cell is no longer quite the one that other guests met."]}}, {"cell": 2, "took_the_site_of_a_host_atom": "C", "doubts": ["Some of these results are doubtful; see the notes after them."], "solution_energy_eV": {"r²SCAN": 2.55, "PBEsol": 2.16, "RPBE": 2.89}, "barrier_eV": {"r²SCAN": 1.76, "PBEsol": 1.98, "RPBE": 1.63}, "top_over_the_element_eV": {"r²SCAN": 4.31, "PBEsol": 4.14, "RPBE": 4.53}, "end_over_start_eV": {"r²SCAN": 1.54, "PBEsol": 1.93, "RPBE": 1.51}, "log10_of_the_hop's_rate_per_s": {"100 °C": {"r²SCAN": -10.8, "PBEsol": -13.8, "RPBE": -9.1, "spread": 4.7}, "400 °C": {"r²SCAN": 0.0, "PBEsol": -1.6, "RPBE": 0.9, "spread": 2.5}}, "in_r²SCAN": {"start's_distance_from_the_void_Å": 1.2, "at_the_start": {"neighbours": {"C": {"count": 7, "shortest_Å": 2.53, "mean_Å": 2.83}, "Ta": {"count": 12, "shortest_Å": 2.65, "mean_Å": 3.31}}, "charge_e": 0.61, "volume_Å³": 13.8, "moment_μB": 0.0}, "host_atoms_displaced_over_1_Å_at_the_start": {"C": 3, "Ta": 1}, "rise_in_the_cell's_pressure_on_insertion_GPa": 2.74, "estimated_change_at_a_relaxed_volume_eV": {"solution_energy": -0.13, "barrier": -0.22}, "at_the_top": {"neighbours": {"C": {"count": 6, "shortest_Å": 2.35, "mean_Å": 2.63}, "Ta": {"count": 9, "shortest_Å": 2.72, "mean_Å": 3.12}}, "charge_e": 0.58, "volume_Å³": 13.4, "moment_μB": 0.0, "atoms_near": "C -0.83 1.49 -1.62; C -2.33 0.04 1.03; C 2.57 -0.34 0.33; Ta 1.45 -2.28 -0.33; C 0.53 -1.93 1.85; C 0.63 -1.56 -2.20; C 0.80 2.43 1.08; Ta 1.75 -0.32 2.26; Ta -1.09 -0.28 -2.69; Ta -1.48 -1.28 2.32; Ta -2.88 1.22 -0.62; Ta 2.45 2.06 -0.10; Ta -0.49 1.89 2.64; Ta -0.71 3.20 -0.42; Ta 1.01 1.78 -2.91"}, "moving_most_across_the_top": "C, 4.0 Å from the guest", "at_the_end": {"neighbours": {"C": {"count": 6, "shortest_Å": 2.33, "mean_Å": 2.65}, "Ta": {"count": 9, "shortest_Å": 2.73, "mean_Å": 3.09}}, "charge_e": 0.56, "volume_Å³": 13.3, "moment_μB": 0.0}, "jump_Å": 2.13, "neighbours_left_behind": 10, "other_atoms_that_moved_over_1_Å": ["C 2.1"], "band": [[0.0, 0.0], [0.5, 0.17], [1.3, 0.42], [1.9, 0.58], [1.9, 1.5], [2.1, 1.74], [2.1, 1.46]], "other_bands'_tops_eV": ["4.14 (unfinished)"], "moved_with_spin": false, "rise_in_the_cell's_pressure_from_start_to_top_GPa": 1.78}, "notes_on_the_results": {"doubts": ["The motion across the top is chiefly that of other atoms, so the barrier of the hopping atom's own step may differ."]}}, {"cell": 2, "took_the_site_of_a_host_atom": "Ta", "no_barrier": "The search confirmed no path to another well. That sets no bound on its barrier.", "solution_energy_eV": {"r²SCAN": 3.04, "PBEsol": 2.58, "RPBE": 3.11}, "in_r²SCAN": {"start's_distance_from_the_void_Å": 1.7, "at_the_start": {"neighbours": {"C": {"count": 8, "shortest_Å": 2.61, "mean_Å": 2.79}, "Ta": {"count": 16, "shortest_Å": 3.1, "mean_Å": 3.65}}, "charge_e": 0.71, "volume_Å³": 14.7, "moment_μB": 0.0}, "host_atoms_displaced_over_1_Å_at_the_start": {"Ta": 1}, "rise_in_the_cell's_pressure_on_insertion_GPa": 3.93, "estimated_change_at_a_relaxed_volume_eV": {"solution_energy": -0.27}}}, {"cell": 3, "solution_energy_eV": {"r²SCAN": 0.7, "PBEsol": 0.43, "RPBE": 1.1}, "barrier_eV": {"r²SCAN": 2.48, "PBEsol": 2.8, "RPBE": 2.47}, "top_over_the_element_eV": {"r²SCAN": 3.18, "PBEsol": 3.23, "RPBE": 3.57}, "end_over_start_eV": {"r²SCAN": -0.55, "PBEsol": -0.23, "RPBE": -0.49}, "log10_of_the_hop's_rate_per_s": {"100 °C": {"r²SCAN": -20.6, "PBEsol": -24.9, "RPBE": -20.4, "spread": 4.5}, "400 °C": {"r²SCAN": -5.4, "PBEsol": -7.8, "RPBE": -5.3, "spread": 2.5}}, "in_r²SCAN": {"start's_distance_from_the_void_Å": 0.7, "at_the_start": {"neighbours": {"C": {"count": 7, "shortest_Å": 2.65, "mean_Å": 2.76}, "Ta": {"count": 13, "shortest_Å": 3.04, "mean_Å": 3.49}}, "charge_e": 0.66, "volume_Å³": 14.6, "moment_μB": 0.0}, "host_atoms_displaced_over_1_Å_at_the_start": {"C": 3}, "rise_in_the_cell's_pressure_on_insertion_GPa": 2.3, "estimated_change_at_a_relaxed_volume_eV": {"solution_energy": -0.11, "barrier": -0.2}, "at_the_top": {"neighbours": {"C": {"count": 7, "shortest_Å": 2.5, "mean_Å": 2.69}, "Ta": {"count": 11, "shortest_Å": 2.9, "mean_Å": 3.42}}, "charge_e": 0.64, "volume_Å³": 14.0, "moment_μB": 0.0}, "moving_most_across_the_top": "C, 2.5 Å from the guest", "at_the_end": {"neighbours": {"C": {"count": 7, "shortest_Å": 2.58, "mean_Å": 2.69}, "Ta": {"count": 12, "shortest_Å": 3.18, "mean_Å": 3.52}}, "charge_e": 0.69, "volume_Å³": 14.6, "moment_μB": 0.0}, "jump_Å": 2.57, "neighbours_left_behind": 10, "other_atoms_that_moved_over_1_Å": ["Ta 3.3", "Ta 2.7", "C 1.1", "C 1.0"], "band": [[0.0, 0.0], [0.0, 0.27], [1.1, 1.61], [2.1, 2.06], [2.5, 2.48], [2.6, 2.47], [2.6, 1.24], [2.7, 0.89], [2.7, 0.77], [2.6, -0.02], [2.6, -0.65]], "moved_with_spin": false, "rise_in_the_cell's_pressure_from_start_to_top_GPa": 1.71}}, {"cell": 3, "solution_energy_eV": {"r²SCAN": 4.17, "PBEsol": 4.07, "RPBE": 4.41}, "end_over_start_eV": {"PBEsol": 1.53, "RPBE": 1.51}, "log10_of_the_hop's_rate_per_s": {"100 °C": {"r²SCAN": -11.9, "PBEsol": -9.3, "RPBE": -8.7, "spread": 3.2}, "400 °C": {"r²SCAN": -0.6, "PBEsol": 0.9, "RPBE": 1.2, "spread": 1.8}}, "in_r²SCAN": {"start's_distance_from_the_void_Å": 0.9, "at_the_start": {"neighbours": {"C": {"count": 8, "shortest_Å": 2.42, "mean_Å": 2.72}, "Ta": {"count": 12, "shortest_Å": 2.6, "mean_Å": 3.35}}, "charge_e": 0.56, "volume_Å³": 12.7, "moment_μB": 0.0}, "host_atoms_displaced_over_1_Å_at_the_start": {"C": 2}, "rise_in_the_cell's_pressure_on_insertion_GPa": 3.49, "estimated_change_at_a_relaxed_volume_eV": {"solution_energy": -0.23, "barrier": -0.26}, "at_the_top": {"neighbours": {"C": {"count": 5, "shortest_Å": 2.53, "mean_Å": 2.79}, "Ta": {"count": 10, "shortest_Å": 2.67, "mean_Å": 3.26}}, "charge_e": 0.52, "volume_Å³": 14.1, "moment_μB": 0.0, "atoms_near": "C -2.38 -0.84 0.07; Ta -0.11 2.02 1.74; Ta 1.42 1.04 -2.04; C 1.25 0.11 2.44; Ta 1.26 -1.89 1.55; C 1.80 2.16 0.40; C -2.87 0.48 -0.05; C 2.05 -0.89 -1.92; Ta -2.02 0.00 -2.24; Ta -1.48 -2.73 0.10; C -0.41 1.69 -2.85; C -1.73 0.94 2.76; Ta 0.48 -2.17 -2.74; Ta -0.46 -0.58 3.47"}, "moving_most_across_the_top": "C, 2.9 Å from the guest", "at_the_end": {"neighbours": {"C": {"count": 5, "shortest_Å": 2.55, "mean_Å": 2.89}, "Ta": {"count": 10, "shortest_Å": 2.64, "mean_Å": 3.26}}, "charge_e": 0.51, "volume_Å³": 14.2, "moment_μB": 0.0}, "jump_Å": 3.74, "neighbours_left_behind": 14, "other_atoms_that_moved_over_1_Å": ["C 2.7", "C 2.2", "Ta 2.1"], "band": [[0.0, 0.0], [0.2, 0.01], [0.2, 0.43], [0.2, 0.74], [0.2, 0.81], [0.3, 0.83], [1.2, 1.29], [3.2, 1.21], [3.4, 1.37], [3.6, 1.73], [3.7, 1.63]], "band's_warnings": ["neb_end_point"], "other_bands'_tops_eV": ["1.90", "2.41 (unfinished)", "3.38 (unfinished)"], "proposed_paths_that_gave_no_band": 1, "moved_with_spin": false, "rise_in_the_cell's_pressure_from_start_to_top_GPa": 1.64}}], "run_times": ["a search for paths on the learned potential PET-MAD-S 1.6 (113 atoms): 2,427 s on 16 vCPUs (Intel Xeon).", "r²SCAN relaxations and elastic bands in our DFT code, for a guest in a void, 11 runs (113 atoms): 13 to 108 s each on one H100.", "searches for saddles and their ends with a learned potential, and not DFT, 8 runs (113 atoms): 4 to 80 s each on one shared H100.", "a search for paths on the learned potential PET-MAD-S 1.6, 4 runs (113 atoms): 527 to 2,207 s each on 4 vCPUs (AMD EPYC, Intel Xeon).", "searches for lower electronic states, and single points in r²SCAN, PBEsol and RPBE, in our DFT code, 8 runs (112 to 113 atoms): 33 to 109 s each on one H100.", "r²SCAN relaxation of an element's crystal in our DFT code (1 atoms): 8 s on 8 vCPUs (AMD EPYC).", "PBEsol relaxation of an element's crystal in our DFT code (1 atoms): 7 s on 8 vCPUs (AMD EPYC).", "RPBE relaxation of an element's crystal in our DFT code (1 atoms): 8 s on 8 vCPUs (AMD EPYC).", "searches for lower electronic states, and single points in r²SCAN, PBEsol and RPBE, in our DFT code, 2 runs (112 atoms): 33 to 38 s each on one H200."]}